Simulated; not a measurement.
{"formula": "BaSrHgSn", "space_group": "F-43m", "property": "relaxed structure and formation energy", "method": {"name": "r²SCAN", "program": "dft", "known_error": "On alloys and other crystals with few anions or none in our tests, it missed measured formation enthalpies by 0.05 eV per atom and volumes by 1.5% on average. Its competing phases and elements may have used any of our builds. Put on one zero, their energies agreed within 0.13 meV per atom in nine of ten, but about one magnetic run in fifty ended in another state."}, "notes": ["A learned potential took the relaxation's first steps, and DFT finished it. No distortion of lower symmetry was looked for, except any that an order of spins or orbitals brings, so the crystal may be unstable against one.", "The values with spin–orbit coupling rest on a further run, with no atom moved. All the others leave it out.", "The hull is built from a list of measured and predicted phases of these elements, in the same method. Most of those were relaxed by a learned potential and then loosely by DFT, which in a few left the potential's cell as it was.", "Our list of phases has no other structure of this formula, so none was compared.", "Its two gaps alone don't show whether spin–orbit coupling has inverted the bands.", "With spin–orbit coupling a gap in r²SCAN is usually too narrow, unless the bands are inverted, so it needn't be nearer the real one than the gap without."], "caution": "Some of these results are doubtful; see the notes after them.", "values": {"formation_energy_eV_per_atom": -0.742, "energy_above_hull_meV_per_atom": 6, "cohesive_energy_eV_per_atom": 2.63, "band_gap_eV": 0.32, "gap_is_direct": false, "least_direct_gap_eV": 0.57, "density_g_per_cm3": 6.42, "volume_Å3_per_atom": 35.19, "magnetic_order": "none", "formation_energy_with_spin_orbit_eV_per_atom": -0.751, "band_gap_with_spin_orbit_eV": 0.16, "least_direct_gap_with_spin_orbit_eV": 0.19, "dimensions_of_bonding": 3, "is_polar": false, "nearest_neighbours_Å": {"Ba–Hg": 3.58, "Ba–Sn": 3.58, "Sr–Hg": 3.58}, "neighbours": {"Ba": "4 Hg at 3.58 Å, 4 Sn at 3.58 Å and 6 Sr at 4.13 Å", "Sr": "4 Hg at 3.58 Å, 4 Sn at 3.58 Å and 6 Ba at 4.13 Å", "Hg": "4 Sr at 3.58 Å and 4 Ba at 3.58 Å", "Sn": "4 Ba at 3.58 Å and 4 Sr at 3.58 Å"}, "lowest_mixture_of_other_formulas": [{"formula": "Ba2HgSn", "space_group": "Fm-3m", "share_of_atoms": 0.5, "formation_energy_eV_per_atom": -0.754, "structure_is_from": "the Materials Project"}, {"formula": "Sr2HgSn", "space_group": "Fm-3m", "share_of_atoms": 0.5, "formation_energy_eV_per_atom": -0.742, "structure_is_from": "the Materials Project"}], "energy_above_that_mixture_meV_per_atom": 6}, "structure": {"cell": {"a": 8.257}, "sites": [["Ba", "4a", 0, 0, 0], ["Sr", "4b", 0.5, 0.5, 0.5], ["Hg", "4c", 0.25, 0.25, 0.25], ["Sn", "4d", 0.75, 0.75, 0.75]], "relaxed_in": "r²SCAN", "before_relaxation": {"source": "a calculated one from the Alexandria database", "space_group": "F-43m", "cell": {"a": 8.299}, "sites": [["Ba", "4a", 0, 0, 0], ["Sr", "4b", 0.5, 0.5, 0.5], ["Hg", "4c", 0.25, 0.25, 0.25], ["Sn", "4d", 0.75, 0.75, 0.75]]}}, "notes_on_the_results": {"notes": ["With a gap as narrow as this crystal's, r²SCAN can put the wrong valley lowest, as it does in Ge.", "The formation energy is relative to bcc Ba, fcc Sr (ferromagnetic in r²SCAN, unlike the real metal; the moments lower that metal by about 8 meV per Sr atom), solid Hg and grey Sn.", "No moments survive from a start with parallel spins.", "The band gap is indirect, from a point near k = (0.37, 0.37, 0.37) to a point near k = (0.39, 0, 0). The least direct gap lies at L. Here k is in the reciprocal axes of the conventional cell.", "In r²SCAN, a gap as narrow as this crystal's is often half the real one, or less."]}, "run_times": {"relaxation_and_ground_state": ["The learned potential PET-MAD, first guess at the structure, which DFT may not use (4 atoms): 12 s on 4 vCPUs (Intel Xeon).", "r²SCAN single point, 5 runs (4 atoms): from 3 s (5×5×5 k-mesh, light settings) to 11 s (4×4×4 k-mesh, spin-polarised) on 4 vCPUs, summing to 36 s.", "r²SCAN relaxation, 3 runs (4 atoms): from 7 s (5×5×5 k-mesh, 2 steps) to 9 s (5×5×5 k-mesh, 4 steps) on 4 vCPUs, summing to 24 s.", "r²SCAN single point with band energies, 4 runs (4 atoms, 6×6×6 k-mesh): from 5 s (bands at 4 k-points) to 12 s (bands at 49 k-points) on 4 vCPUs, summing to 30 s.", "r²SCAN+SOC single point with band energies (4 atoms, 5×5×5 k-mesh, bands at 11 k-points): 8 s on 4 vCPUs (AMD EPYC).", "r²SCAN+SOC single point with band energies (4 atoms, 5×5×5 k-mesh, with a search for the band edges over many further k-points): 11 s on 16 vCPUs (Intel Xeon).", "Together these used 10 vCPU-minutes."]}}